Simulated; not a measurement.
{"formula": "Sr7Ag2Al6F34", "space_group": "C2/m", "property": "band gap", "method": {"name": "HSE06, without phonons or spin–orbit coupling, but for the values that name the coupling", "program": "dft"}, "notes": ["Coordinates of k are in the reciprocal axes of the conventional cell."], "structure": {"cell": {"a": 16.272, "b": 10.982, "c": 7.196, "beta": 101.68}, "sites": [["Ag", "2a", 0, 0, 0], ["Ag", "2c", 0, 0, 0.5], ["Sr", "2b", 0, 0.5, 0], ["Sr", "4i", 0.2392, 0, 0.8727], ["Sr", "8j", 0.146, 0.2045, 0.2991], ["Al", "4i", 0.3307, 0, 0.4532], ["Al", "8j", 0.1126, 0.2603, 0.7986], ["F", "4i", 0.0921, 0, 0.2827], ["F", "4i", 0.2582, 0, 0.2292], ["F", "4i", 0.3974, 0, 0.6852], ["F", "8j", 0.0028, 0.2759, 0.7957], ["F", "8j", 0.1, 0.1558, 0.604], ["F", "8j", 0.1055, 0.3849, 0.6282], ["F", "8j", 0.1227, 0.1329, 0.9623], ["F", "8j", 0.1308, 0.3678, 0.9986], ["F", "8j", 0.2234, 0.2468, 0.8107], ["F", "8j", 0.2313, 0.3846, 0.4591]], "relaxed_in": "r²SCAN", "starting_structure": "a guess, made by putting other elements into another crystal's structure, and relaxing or resizing it with learned potentials"}, "values": {"band_gap_eV": 5.32, "gap_type": "direct", "valence_top_at": "Γ", "conduction_bottom_at": "Γ", "least_direct_gap_eV": 5.32, "band_gap_with_spin_orbit_eV": 5.23}, "ground_state": {"method": "r²SCAN", "program": "dft", "energy_above_hull_meV_per_atom": 2, "band_gap_eV": 3.79, "magnetic_order": "none"}, "notes_on_the_results": {"notes": ["The valence bands are as high at the zone-boundary point k = (0.5, 0.5, 0), to within 0.01 eV.", "The gap with spin–orbit coupling is HSE06's, less the 0.09 eV that the coupling takes from the gap in r²SCAN on this structure."], "on_the_method": {"known_error": "In our tests on ten ionic halides to which it gave 4 to 6 eV, HSE06 was 1.1 to 2.6 eV narrower than the measured band gap."}}, "run_times": {"this_property": ["HSE06 single point with band energies (49 atoms, 9 k-points, bands at 5 k-points): 37 s on 16 vCPUs (AMD EPYC).", "r²SCAN+SOC single point with band energies (49 atoms, 18 k-points, with a search for the band edges over many further k-points): 50 s on 16 vCPUs (AMD EPYC).", "Together these used 23 vCPU-minutes.", "Of these, the runs added for a study of the band edges with spin–orbit coupling (methods run: r²SCAN+SOC) used 13 vCPU-minutes.", "A calculation may also rest on runs that weren't added for it."]}}